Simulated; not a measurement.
{"formula": "Rb2CdGaSb2", "space_group": "Ibam", "property": "plasma frequency and Fermi velocity", "method": {"name": "r²SCAN+rVV10", "program": "The DFT code and BoltzTraP2 26.3.1", "known_error": "In our tests on 28 metals, its plasma frequencies missed the measured ones by 13% in the median and were mostly too high, most of all in the magnets Fe and FeSn, at 1.7 and 2.6 times the measured."}, "notes": ["BoltzTraP2 interpolated the bands from 13328 irreducible k-points. The sums over the Fermi surface are at 300 K, without spin–orbit coupling. The plasma frequency is Drude's, unscreened. All electrons are taken to have one mean free path λ, which isn't calculated. Correlations that make electrons heavier are left out."], "caution": "Some of these results are doubtful; see the notes after them.", "values": {"plasma_frequency_eV": 2.45, "rms_fermi_velocity_1e5_m_per_s": 8.61, "resistivity_times_mean_free_path_1e-16_ohm_m2": 70.8, "lowest_plasma_frequency_eV": 0.09, "highest_plasma_frequency_eV": 3.33, "resistivity_times_mean_free_path_along_best_axis_1e-16_ohm_m2": 37.8, "resistivity_times_mean_free_path_along_worst_axis_1e-16_ohm_m2": null}, "structure": {"cell": {"a": 7.08, "b": 16.102, "c": 7.05}, "sites": [["Rb", "8j", 0.2484, 0.1677, 0], ["Cd", "4a", 0, 0, 0.25], ["Ga", "4b", 0.5, 0, 0.25], ["Sb", "8j", 0.2392, 0.4067, 0]], "relaxed_in": "r²SCAN+rVV10", "starting_structure": "a calculated one from the Alexandria database"}, "ground_state": {"method": "r²SCAN+rVV10", "program": "dft", "energy_above_hull_meV_per_atom": 26, "magnetic_order": "none"}, "notes_on_the_results": {"notes": ["The plasma frequency is 3.33 eV along c, 2.64 along a and 0.09 along b, with a root mean square of 2.45. On their own k-mesh, these sums have 0.10 states per eV and atom at the Fermi level.", "The resistivity times λ is 37.8 × 10⁻¹⁶ Ω m² along c, 62.9 along a and 53000 along b, with a harmonic mean of 70.8. A product of over 999 isn't given as a value, since it is only rough, and the k-mesh's noise can make it far too low.", "These figures aren't quite converged: between the two densest k-meshes that were used, the lowest, the middle and the highest plasma frequency differ by 0.08, 0.00 and 0.03 eV, and their root mean square by 1%.", "A plasma frequency under 0.2 eV may be mostly the k-mesh's noise."]}, "run_times": {"this_property": ["r²SCAN+rVV10 single point with band energies, 19 runs (12 atoms, 120 k-points): from 12 s (bands at 40 k-points) to 2.8 min (bands at 2,222 k-points) on 16 vCPUs, summing to 26 min.", "BoltzTraP2, band interpolation and Boltzmann transport, 5 runs (12 atoms, 4 bands): from 2 s (40 irreducible k-points) to 14 s (1,752 irreducible k-points) on 4 vCPUs (AMD EPYC), summing to 25 s.", "BoltzTraP2, band interpolation and Boltzmann transport, 2 runs (12 atoms, 4 bands): 88 s (4,911 irreducible k-points) and 9.4 min (13,328 irreducible k-points) on 32 vCPUs (AMD EPYC).", "Together these used 13 vCPU-hours."]}}